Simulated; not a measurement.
{"material": "amorphous Sc₀.₇Ca₀.₃O₁.₁₆N₀.₁₃ on GaN", "family": "amorphous insulators on GaN and silicon carbide", "design": {"channel": "GaN", "host": "Sc", "guest": "Ca", "share": 0.3, "nitrogen": 0.1}, "what": "one periodic stack of amorphous Sc₀.₇Ca₀.₃O₁.₁₆N₀.₁₃ and GaN(0001), with two interfaces", "formula": "Ca15Ga120Sc35H18N127O66", "method": "Quenched from the melt with the learned potential PET-MAD, and partly relaxed in r²SCAN with the channel's inner planes held. The barriers use this stack's line-up, HSE06 edges for the channel, and dielectric-dependent PBE0 edges for the vibrating glass. The channel is two mirrored halves, whose backs are capped with hydrogen and face each other across a gap.", "check_against_measurements": {"summary": "Barriers for holes were compared with 18 photoemission values from three groups, mostly of simple oxides on GaN. A change of insulator within one group's values was 0.63 eV off, against 1.03 eV for predicting no change, but among the metal oxides alone it was hardly better than predicting no change. Barriers for electrons failed the same check (1.6 eV off, no better than no change), and oxynitrides, the interface's own dipole and the other properties are unchecked.", "properties": {"barrier for holes": {"bar": "missed, with an error in a change of 0.63 eV, where 0.5 was allowed and predicting no change gives 1.03", "least_change_taken_as_resolved": "0.65 eV"}}, "failed": {"barrier for electrons": "an error in a change of 1.63 eV, against a bar of 0.50 and 1.60 for predicting no change"}}, "known_limit": "Against 12 measured cases on GaN and SiC, ten of this method's conduction edges were within about 0.8 eV, as often high as low. MgO's was about 3 eV too low, and that of an oxide of Al and Ti 1.5 eV too high. So a change in the barrier for electrons between insulators was no better than predicting none.", "caveats": ["By our own rule, a cell is partly crystallised if its cations' strongest Bragg peak is over half a perfect crystal's. Glassy ones have 0.15 to 0.4 of it, and some lie between.", "The hybrid's gaps of these glasses can miss those of real films by about 2 eV either way. Silica's is 9.9 eV against a measured 8.9 (Afanas'ev and Stesmans, 2000), and MgO's barriers on GaN are 2.3 eV for holes and 0.1 for electrons, against a measured 1.2 and 2.8 (Supardan and colleagues, 2019)."], "quench_ps": 13.8, "partly_crystallised": false, "strongest_bragg_peak_of_the_cations": 0.34, "barriers_ev": {"electrons": 1.374, "holes": 0.089}, "r2scan_gap_at_one_k_point_ev": 1.699, "largest_force_left_ev_angstrom": 0.04, "structure_from_learned_potential": {"lattice_angstrom": [[9.567, 5.524, 0.0], [-9.567, 5.524, 0.0], [0.0, 0.0, 47.958]], "sites_fractional": [["Ga", 0.9954, 0.4989, 0.5832], ["Ga", 0.165, 0.8346, 0.5838], ["Ga", 0.9984, 0.9993, 0.5854], ["Ga", 0.167, 0.3321, 0.5839], ["Ga", 0.3344, 0.6662, 0.5841], ["Ga", 0.3305, 0.1645, 0.5848], ["Ga", 0.4977, 0.4979, 0.5855], ["Ga", 0.6642, 0.8325, 0.5846], ["Ga", 0.4986, 0.0004, 0.5867], ["Ga", 0.6658, 0.332, 0.5869], ["Ga", 0.8322, 0.6646, 0.5861], ["Ga", 0.8275, 0.1624, 0.5844], ["N", 0.1656, 0.6658, 0.5719], ["N", 0.3317, 0.9998, 0.5713], ["N", 0.1646, 0.165, 0.5715], ["N", 0.3326, 0.4989, 0.5713], ["N", 0.4985, 0.8332, 0.5713], ["N", 0.4991, 0.3316, 0.5725], ["N", 0.6654, 0.6646, 0.5725], ["N", 0.8322, 0.9986, 0.5716], ["N", 0.6645, 0.1673, 0.5719], ["N", 0.8291, 0.4983, 0.5717], ["N", 0.9963, 0.8319, 0.5718], ["N", 0.9981, 0.3314, 0.572], ["Ga", 0.1669, 0.6668, 0.5307], ["Ga", 0.3338, 0.0003, 0.5309], ["Ga", 0.1665, 0.166, 0.5308], ["Ga", 0.3337, 0.5, 0.5307], ["Ga", 0.5001, 0.834, 0.5309], ["Ga", 0.5004, 0.3331, 0.5314], ["Ga", 0.6667, 0.6664, 0.5313], ["Ga", 0.8334, 0.9998, 0.5309], ["Ga", 0.666, 0.1669, 0.5312], ["Ga", 0.8319, 0.4996, 0.5309], ["Ga", 0.9992, 0.833, 0.531], ["Ga", 0.9996, 0.3327, 0.5308], ["N", 0.0, 0.5, 0.5175], ["N", 0.1667, 0.8333, 0.5175], ["N", 0.0, 0.0, 0.5175], ["N", 0.1667, 0.3333, 0.5175], ["N", 0.3333, 0.6667, 0.5175], ["N", 0.3333, 0.1667, 0.5175], ["N", 0.5, 0.5, 0.5175], ["N", 0.6667, 0.8333, 0.5175], ["N", 0.5, 0.0, 0.5175], ["N", 0.6667, 0.3333, 0.5175], ["N", 0.8333, 0.6667, 0.5175], ["N", 0.8333, 0.1667, 0.5175], ["Ga", 0.0, 0.5, 0.4767], ["Ga", 0.1667, 0.8333, 0.4767], ["Ga", 0.0, 0.0, 0.4767], ["Ga", 0.1667, 0.3333, 0.4767], ["Ga", 0.3333, 0.6667, 0.4767], ["Ga", 0.3333, 0.1667, 0.4767], ["Ga", 0.5, 0.5, 0.4767], ["Ga", 0.6667, 0.8333, 0.4767], ["Ga", 0.5, 0.0, 0.4767], ["Ga", 0.6667, 0.3333, 0.4767], ["Ga", 0.8333, 0.6667, 0.4767], ["Ga", 0.8333, 0.1667, 0.4767], ["N", 0.1667, 0.6667, 0.4634], ["N", 0.3333, 1.0, 0.4634], ["N", 0.1667, 0.1667, 0.4634], ["N", 0.3333, 0.5, 0.4634], ["N", 0.5, 0.8333, 0.4634], ["N", 0.5, 0.3333, 0.4634], ["N", 0.6667, 0.6667, 0.4634], ["N", 0.8333, 1.0, 0.4634], ["N", 0.6667, 0.1667, 0.4634], ["N", 0.8333, 0.5, 0.4634], ["N", 0.0, 0.8333, 0.4634], ["N", 1.0, 0.3333, 0.4634], ["Ga", 0.1667, 0.6667, 0.4226], ["Ga", 0.3333, 1.0, 0.4226], ["Ga", 0.1667, 0.1667, 0.4226], ["Ga", 0.3333, 0.5, 0.4226], ["Ga", 0.5, 0.8333, 0.4226], ["Ga", 0.5, 0.3333, 0.4226], ["Ga", 0.6667, 0.6667, 0.4226], ["Ga", 0.8333, 1.0, 0.4226], ["Ga", 0.6667, 0.1667, 0.4226], ["Ga", 0.8333, 0.5, 0.4226], ["Ga", 0.0, 0.8333, 0.4226], ["Ga", 1.0, 0.3333, 0.4226], ["N", 0.0, 0.5, 0.4092], ["N", 0.1667, 0.8333, 0.4092], ["N", 0.0, 0.0, 0.4092], ["N", 0.1667, 0.3333, 0.4092], ["N", 0.3333, 0.6667, 0.4092], ["N", 0.3333, 0.1667, 0.4092], ["N", 0.5, 0.5, 0.4092], ["N", 0.6667, 0.8333, 0.4092], ["N", 0.5, 0.0, 0.4092], ["N", 0.6667, 0.3333, 0.4092], ["N", 0.8333, 0.6667, 0.4092], ["N", 0.8333, 0.1667, 0.4092], ["Ga", 0.0, 0.5, 0.3684], ["Ga", 0.1667, 0.8333, 0.3684], ["Ga", 0.0, 0.0, 0.3684], ["Ga", 0.1667, 0.3333, 0.3684], ["Ga", 0.3333, 0.6667, 0.3684], ["Ga", 0.3333, 0.1667, 0.3684], ["Ga", 0.5, 0.5, 0.3684], ["Ga", 0.6667, 0.8333, 0.3684], ["Ga", 0.5, 0.0, 0.3684], ["Ga", 0.6667, 0.3333, 0.3684], ["Ga", 0.8333, 0.6667, 0.3684], ["Ga", 0.8333, 0.1667, 0.3684], ["N", 0.1667, 0.6667, 0.3551], ["N", 0.3333, 1.0, 0.3551], ["N", 0.1667, 0.1667, 0.3551], ["N", 0.3333, 0.5, 0.3551], ["N", 0.5, 0.8333, 0.3551], ["N", 0.5, 0.3333, 0.3551], ["N", 0.6667, 0.6667, 0.3551], ["N", 0.8333, 1.0, 0.3551], ["N", 0.6667, 0.1667, 0.3551], ["N", 0.8333, 0.5, 0.3551], ["N", 0.0, 0.8333, 0.3551], ["N", 1.0, 0.3333, 0.3551], ["H", 0.3333, 1.0, 0.3338], ["H", 0.1667, 0.1667, 0.3338], ["H", 0.3333, 0.5, 0.3338], ["H", 0.5, 0.8333, 0.3338], ["H", 0.6667, 0.6667, 0.3338], ["H", 0.6667, 0.1667, 0.3338], ["H", 0.8333, 0.5, 0.3338], ["H", 0.0, 0.8333, 0.3338], ["H", 1.0, 0.3333, 0.3338], ["Ga", 0.0014, 0.4977, 0.9996], ["Ga", 0.1681, 0.831, 0.0012], ["Ga", 0.9999, 0.9961, 0.0006], ["Ga", 0.1653, 0.3296, 0.0004], ["Ga", 0.3363, 0.6668, 0.9996], ["Ga", 0.3355, 0.1647, 0.0009], ["Ga", 0.5008, 0.4979, 0.9995], ["Ga", 0.6681, 0.8319, 1.0], ["Ga", 0.5038, 0.9987, 0.001], ["Ga", 0.668, 0.3312, 0.9997], ["Ga", 0.8332, 0.6634, 0.0008], ["Ga", 0.836, 0.1652, 0.9983], ["N", 0.1679, 0.6638, 0.0131], ["N", 0.336, 0.9987, 0.0137], ["N", 0.1673, 0.1635, 0.0133], ["N", 0.3337, 0.4969, 0.0127], ["N", 0.5031, 0.8325, 0.0138], ["N", 0.5017, 0.3323, 0.0132], ["N", 0.6665, 0.6644, 0.0131], ["N", 0.8343, 0.9979, 0.0133], ["N", 0.6696, 0.1665, 0.0132], ["N", 0.8341, 0.4976, 0.0132], ["N", 0.9997, 0.83, 0.0138], ["N", 0.0007, 0.3316, 0.0135], ["Ga", 0.1668, 0.6658, 0.054], ["Ga", 0.334, 1.0, 0.0544], ["Ga", 0.1667, 0.1663, 0.0542], ["Ga", 0.3335, 0.4996, 0.0538], ["Ga", 0.5005, 0.8332, 0.0542], ["Ga", 0.5007, 0.3336, 0.054], ["Ga", 0.6666, 0.6665, 0.0541], ["Ga", 0.8333, 0.0001, 0.0539], ["Ga", 0.6676, 0.1669, 0.0539], ["Ga", 0.8336, 0.4995, 0.054], ["Ga", 0.9999, 0.833, 0.0544], ["Ga", 0.9997, 0.3329, 0.054], ["N", 0.0, 0.5, 0.0675], ["N", 0.1667, 0.8333, 0.0675], ["N", 0.0, 0.0, 0.0675], ["N", 0.1667, 0.3333, 0.0675], ["N", 0.3333, 0.6667, 0.0675], ["N", 0.3333, 0.1667, 0.0675], ["N", 0.5, 0.5, 0.0675], ["N", 0.6667, 0.8333, 0.0675], ["N", 0.5, 0.0, 0.0675], ["N", 0.6667, 0.3333, 0.0675], ["N", 0.8333, 0.6667, 0.0675], ["N", 0.8333, 0.1667, 0.0675], ["Ga", 0.0, 0.5, 0.1083], ["Ga", 0.1667, 0.8333, 0.1083], ["Ga", 0.0, 0.0, 0.1083], ["Ga", 0.1667, 0.3333, 0.1083], ["Ga", 0.3333, 0.6667, 0.1083], ["Ga", 0.3333, 0.1667, 0.1083], ["Ga", 0.5, 0.5, 0.1083], ["Ga", 0.6667, 0.8333, 0.1083], ["Ga", 0.5, 0.0, 0.1083], ["Ga", 0.6667, 0.3333, 0.1083], ["Ga", 0.8333, 0.6667, 0.1083], ["Ga", 0.8333, 0.1667, 0.1083], ["N", 0.1667, 0.6667, 0.1217], ["N", 0.3333, 1.0, 0.1217], ["N", 0.1667, 0.1667, 0.1217], ["N", 0.3333, 0.5, 0.1217], ["N", 0.5, 0.8333, 0.1217], ["N", 0.5, 0.3333, 0.1217], ["N", 0.6667, 0.6667, 0.1217], ["N", 0.8333, 1.0, 0.1217], ["N", 0.6667, 0.1667, 0.1217], ["N", 0.8333, 0.5, 0.1217], ["N", 0.0, 0.8333, 0.1217], ["N", 1.0, 0.3333, 0.1217], ["Ga", 0.1667, 0.6667, 0.1625], ["Ga", 0.3333, 1.0, 0.1625], ["Ga", 0.1667, 0.1667, 0.1625], ["Ga", 0.3333, 0.5, 0.1625], ["Ga", 0.5, 0.8333, 0.1625], ["Ga", 0.5, 0.3333, 0.1625], ["Ga", 0.6667, 0.6667, 0.1625], ["Ga", 0.8333, 1.0, 0.1625], ["Ga", 0.6667, 0.1667, 0.1625], ["Ga", 0.8333, 0.5, 0.1625], ["Ga", 0.0, 0.8333, 0.1625], ["Ga", 1.0, 0.3333, 0.1625], ["N", 0.0, 0.5, 0.1758], ["N", 0.1667, 0.8333, 0.1758], ["N", 0.0, 0.0, 0.1758], ["N", 0.1667, 0.3333, 0.1758], ["N", 0.3333, 0.6667, 0.1758], ["N", 0.3333, 0.1667, 0.1758], ["N", 0.5, 0.5, 0.1758], ["N", 0.6667, 0.8333, 0.1758], ["N", 0.5, 0.0, 0.1758], ["N", 0.6667, 0.3333, 0.1758], ["N", 0.8333, 0.6667, 0.1758], ["N", 0.8333, 0.1667, 0.1758], ["Ga", 0.0, 0.5, 0.2166], ["Ga", 0.1667, 0.8333, 0.2166], ["Ga", 0.0, 0.0, 0.2166], ["Ga", 0.1667, 0.3333, 0.2166], ["Ga", 0.3333, 0.6667, 0.2166], ["Ga", 0.3333, 0.1667, 0.2166], ["Ga", 0.5, 0.5, 0.2166], ["Ga", 0.6667, 0.8333, 0.2166], ["Ga", 0.5, 0.0, 0.2166], ["Ga", 0.6667, 0.3333, 0.2166], ["Ga", 0.8333, 0.6667, 0.2166], ["Ga", 0.8333, 0.1667, 0.2166], ["N", 0.1667, 0.6667, 0.23], ["N", 0.3333, 1.0, 0.23], ["N", 0.1667, 0.1667, 0.23], ["N", 0.3333, 0.5, 0.23], ["N", 0.5, 0.8333, 0.23], ["N", 0.5, 0.3333, 0.23], ["N", 0.6667, 0.6667, 0.23], ["N", 0.8333, 1.0, 0.23], ["N", 0.6667, 0.1667, 0.23], ["N", 0.8333, 0.5, 0.23], ["N", 0.0, 0.8333, 0.23], ["N", 1.0, 0.3333, 0.23], ["H", 0.3333, 1.0, 0.2512], ["H", 0.1667, 0.1667, 0.2512], ["H", 0.3333, 0.5, 0.2512], ["H", 0.5, 0.8333, 0.2512], ["H", 0.6667, 0.6667, 0.2512], ["H", 0.6667, 0.1667, 0.2512], ["H", 0.8333, 0.5, 0.2512], ["H", 0.0, 0.8333, 0.2512], ["H", 1.0, 0.3333, 0.2512], ["Ca", 0.3263, 0.4998, 0.9363], ["Ca", 0.2999, 0.0581, 0.7102], ["O", 0.9983, 0.1798, 0.6693], ["O", 0.4834, 0.4874, 0.6242], ["O", 0.3069, 0.4436, 0.8545], ["O", 0.1556, 0.0838, 0.7394], ["O", 0.9264, 0.3926, 0.8014], ["O", 0.2546, 0.6239, 0.7794], ["Sc", 0.4975, 0.8265, 0.9366], ["N", 0.9332, 0.6919, 0.8005], ["Sc", 0.5023, 0.3292, 0.936], ["Sc", 0.6719, 0.1585, 0.9374], ["O", 0.2723, 0.8938, 0.7996], ["O", 0.1409, 0.4412, 0.906], ["O", 0.0167, 0.2341, 0.729], ["O", 0.965, 0.8104, 0.8598], ["O", 0.0566, 0.9725, 0.8143], ["O", 0.3622, 0.6782, 0.9623], ["O", 0.3207, 0.1614, 0.624], ["Sc", 0.1656, 0.3068, 0.8816], ["O", 0.7742, 0.9099, 0.8039], ["Ca", 0.0987, 0.9074, 0.7707], ["O", 0.8485, 0.8321, 0.9131], ["O", 0.6857, 0.6914, 0.8565], ["O", 0.1617, 0.2824, 0.7928], ["O", 0.1555, 0.9959, 0.6714], ["Sc", 0.8278, 0.4962, 0.6523], ["O", 0.6749, 0.8276, 0.9605], ["O", 0.3556, 0.4277, 0.7357], ["Sc", 0.6097, 0.8251, 0.7056], ["Sc", 0.9985, 0.3354, 0.9384], ["O", 0.8385, 0.6598, 0.6251], ["O", 0.988, 0.4948, 0.6225], ["N", 0.6542, 0.9599, 0.6735], ["O", 0.6763, 0.9954, 0.9154], ["O", 0.6715, 0.5055, 0.9147], ["Ca", 0.0302, 0.5685, 0.7683], ["O", 0.9651, 0.6578, 0.9115], ["Sc", 0.9923, 0.3273, 0.6406], ["Sc", 0.8107, 0.6308, 0.8813], ["O", 0.4522, 0.7585, 0.858], ["O", 0.0128, 0.1332, 0.911], ["O", 0.1546, 0.4922, 0.6669], ["O", 0.169, 0.8439, 0.963], ["Sc", 0.1609, 0.6625, 0.6422], ["O", 0.1156, 0.5231, 0.7267], ["O", 0.3309, 0.6561, 0.6235], ["Ca", 0.8335, 0.2864, 0.8701], ["O", 0.6423, 0.473, 0.6744], ["O", 0.8306, 0.325, 0.916], ["N", 0.3327, 0.3339, 0.6721], ["Sc", 0.4829, 0.6078, 0.8686], ["O", 0.3383, 0.1663, 0.9616], ["Sc", 0.3296, 0.9941, 0.6458], ["Sc", 0.3055, 0.5771, 0.7435], ["O", 0.3553, 0.8488, 0.9162], ["Sc", 0.3598, 0.8511, 0.7675], ["Ca", 0.46, 0.9305, 0.8296], ["Ca", 0.6642, 0.6645, 0.6489], ["O", 0.0021, 0.9891, 0.9613], ["O", 0.004, 0.6655, 0.6678], ["Ca", 0.3602, 0.1175, 0.88], ["O", 0.8494, 0.8519, 0.6706], ["O", 0.0109, 0.2435, 0.8482], ["O", 0.4599, 0.1511, 0.6724], ["Sc", 0.174, 0.2573, 0.7518], ["Sc", 0.9058, 0.5293, 0.825], ["O", 0.506, 0.9958, 0.9619], ["Sc", 0.0064, 0.8126, 0.9399], ["Sc", 0.4892, 0.3183, 0.6477], ["O", 0.834, 0.6601, 0.9614], ["O", 0.1013, 0.6279, 0.8405], ["Sc", 0.0272, 0.97, 0.8872], ["O", 0.487, 0.6314, 0.681], ["O", 0.8304, 0.1606, 0.6233], ["Sc", 0.8392, 0.4934, 0.9367], ["Ca", 0.1639, 0.7169, 0.7027], ["O", 0.5116, 0.4968, 0.9603], ["Sc", 0.1124, 0.1616, 0.826], ["Ca", 0.6719, 0.9138, 0.8722], ["Sc", 0.6673, 0.663, 0.9373], ["O", 0.2871, 0.9178, 0.8586], ["O", 0.3121, 0.8163, 0.6668], ["Ca", 0.6598, 0.1611, 0.6574], ["O", 0.3242, 0.3049, 0.9134], ["N", 0.4903, 0.9973, 0.625], ["Ca", 0.2251, 0.705, 0.8825], ["O", 0.4966, 0.1607, 0.9175], ["O", 0.7929, 0.4689, 0.86], ["Sc", 0.819, 0.9935, 0.6485], ["N", 0.2315, 0.8585, 0.7391], ["O", 0.1568, 0.3164, 0.9612], ["N", 0.7575, 0.8811, 0.7342], ["O", 0.6696, 0.3433, 0.6261], ["Sc", 0.3371, 0.9823, 0.9399], ["O", 0.6768, 0.09, 0.8474], ["O", 0.6611, 0.8357, 0.6231], ["Sc", 0.1719, 0.1599, 0.9403], ["Sc", 0.1619, 0.1637, 0.6503], ["Sc", 0.0244, 0.3576, 0.6994], ["Ca", 0.9557, 0.0158, 0.7098], ["Sc", 0.9951, 0.8328, 0.6491], ["O", 0.6654, 0.3303, 0.9604], ["Sc", 0.4946, 0.8424, 0.6454], ["O", 0.0003, 0.0001, 0.6244], ["O", 0.1665, 0.3294, 0.6233], ["Sc", 0.1343, 0.8308, 0.8309], ["Sc", 0.8377, 0.9987, 0.9383], ["Sc", 0.3244, 0.4892, 0.6487], ["Sc", 0.6552, 0.8598, 0.7687], ["Ca", 0.7913, 0.1381, 0.8071], ["O", 0.1673, 0.9868, 0.9156], ["O", 0.175, 0.1318, 0.8643], ["N", 0.8383, 0.1604, 0.9594], ["O", 0.8702, 0.3515, 0.6728], ["Ca", 0.1665, 0.4707, 0.8194], ["O", 0.4672, 0.7658, 0.7398], ["O", 0.5671, 0.9714, 0.7836], ["O", 0.5176, 0.6716, 0.9114], ["Sc", 0.8542, 0.8008, 0.8218], ["O", 0.1563, 0.8299, 0.6228], ["O", 0.9888, 0.4845, 0.961], ["Sc", 0.4722, 0.4605, 0.6992]]}, "structure_after_r2scan": {"lattice_angstrom": [[9.567, 5.524, 0.0], [-9.567, 5.524, 0.0], [0.0, 0.0, 47.958]], "sites_fractional": [["Ga", 0.9955, 0.4992, 0.5836], ["Ga", 0.1647, 0.8348, 0.5842], ["Ga", 0.9981, 0.9995, 0.5855], ["Ga", 0.1665, 0.3323, 0.5841], ["Ga", 0.334, 0.6666, 0.5843], ["Ga", 0.3304, 0.165, 0.585], ["Ga", 0.4973, 0.4982, 0.5855], ["Ga", 0.6638, 0.8332, 0.5849], ["Ga", 0.4982, 0.0004, 0.5869], ["Ga", 0.6656, 0.3326, 0.5868], ["Ga", 0.8321, 0.6652, 0.5861], ["Ga", 0.8276, 0.1631, 0.5846], ["N", 0.1654, 0.6663, 0.572], ["N", 0.3312, 0.0002, 0.5715], ["N", 0.1644, 0.1654, 0.5716], ["N", 0.3321, 0.4991, 0.5715], ["N", 0.4983, 0.8333, 0.5714], ["N", 0.4989, 0.3321, 0.5725], ["N", 0.6652, 0.6653, 0.5726], ["N", 0.832, 0.999, 0.5717], ["N", 0.6646, 0.1678, 0.572], ["N", 0.8294, 0.499, 0.5718], ["N", 0.9964, 0.8324, 0.5719], ["N", 0.9981, 0.3319, 0.572], ["Ga", 0.1669, 0.667, 0.5309], ["Ga", 0.3337, 0.0003, 0.5311], ["Ga", 0.1665, 0.1661, 0.5309], ["Ga", 0.3336, 0.5001, 0.5308], ["Ga", 0.5, 0.834, 0.5311], ["Ga", 0.5003, 0.3331, 0.5315], ["Ga", 0.6667, 0.6665, 0.5315], ["Ga", 0.8333, 0.9998, 0.5311], ["Ga", 0.6659, 0.1669, 0.5314], ["Ga", 0.832, 0.4997, 0.5311], ["Ga", 0.9992, 0.8331, 0.5311], ["Ga", 0.9996, 0.3328, 0.531], ["N", 0.0, 0.5, 0.5175], ["N", 0.1667, 0.8333, 0.5175], ["N", 0.0, 0.0, 0.5175], ["N", 0.1667, 0.3333, 0.5175], ["N", 0.3333, 0.6667, 0.5175], ["N", 0.3333, 0.1667, 0.5175], ["N", 0.5, 0.5, 0.5175], ["N", 0.6667, 0.8333, 0.5175], ["N", 0.5, 0.0, 0.5175], ["N", 0.6667, 0.3333, 0.5175], ["N", 0.8333, 0.6667, 0.5175], ["N", 0.8333, 0.1667, 0.5175], ["Ga", 0.0, 0.5, 0.4767], ["Ga", 0.1667, 0.8333, 0.4767], ["Ga", 0.0, 0.0, 0.4767], ["Ga", 0.1667, 0.3333, 0.4767], ["Ga", 0.3333, 0.6667, 0.4767], ["Ga", 0.3333, 0.1667, 0.4767], ["Ga", 0.5, 0.5, 0.4767], ["Ga", 0.6667, 0.8333, 0.4767], ["Ga", 0.5, 0.0, 0.4767], ["Ga", 0.6667, 0.3333, 0.4767], ["Ga", 0.8333, 0.6667, 0.4767], ["Ga", 0.8333, 0.1667, 0.4767], ["N", 0.1667, 0.6667, 0.4634], ["N", 0.3333, 1.0, 0.4634], ["N", 0.1667, 0.1667, 0.4634], ["N", 0.3333, 0.5, 0.4634], ["N", 0.5, 0.8333, 0.4634], ["N", 0.5, 0.3333, 0.4634], ["N", 0.6667, 0.6667, 0.4634], ["N", 0.8333, 1.0, 0.4634], ["N", 0.6667, 0.1667, 0.4634], ["N", 0.8333, 0.5, 0.4634], ["N", 0.0, 0.8333, 0.4634], ["N", 1.0, 0.3333, 0.4634], ["Ga", 0.1667, 0.6667, 0.4226], ["Ga", 0.3333, 1.0, 0.4226], ["Ga", 0.1667, 0.1667, 0.4226], ["Ga", 0.3333, 0.5, 0.4226], ["Ga", 0.5, 0.8333, 0.4226], ["Ga", 0.5, 0.3333, 0.4226], ["Ga", 0.6667, 0.6667, 0.4226], ["Ga", 0.8333, 1.0, 0.4226], ["Ga", 0.6667, 0.1667, 0.4226], ["Ga", 0.8333, 0.5, 0.4226], ["Ga", 0.0, 0.8333, 0.4226], ["Ga", 1.0, 0.3333, 0.4226], ["N", 0.0, 0.5, 0.4092], ["N", 0.1667, 0.8333, 0.4092], ["N", 0.0, 0.0, 0.4092], ["N", 0.1667, 0.3333, 0.4092], ["N", 0.3333, 0.6667, 0.4092], ["N", 0.3333, 0.1667, 0.4092], ["N", 0.5, 0.5, 0.4092], ["N", 0.6667, 0.8333, 0.4092], ["N", 0.5, 0.0, 0.4092], ["N", 0.6667, 0.3333, 0.4092], ["N", 0.8333, 0.6667, 0.4092], ["N", 0.8333, 0.1667, 0.4092], ["Ga", 0.0, 0.5, 0.3684], ["Ga", 0.1667, 0.8333, 0.3684], ["Ga", 0.0, 0.0, 0.3684], ["Ga", 0.1667, 0.3333, 0.3684], ["Ga", 0.3333, 0.6667, 0.3684], ["Ga", 0.3333, 0.1667, 0.3684], ["Ga", 0.5, 0.5, 0.3684], ["Ga", 0.6667, 0.8333, 0.3684], ["Ga", 0.5, 0.0, 0.3684], ["Ga", 0.6667, 0.3333, 0.3684], ["Ga", 0.8333, 0.6667, 0.3684], ["Ga", 0.8333, 0.1667, 0.3684], ["N", 0.1667, 0.6667, 0.3551], ["N", 0.3333, 1.0, 0.3551], ["N", 0.1667, 0.1667, 0.3551], ["N", 0.3333, 0.5, 0.3551], ["N", 0.5, 0.8333, 0.3551], ["N", 0.5, 0.3333, 0.3551], ["N", 0.6667, 0.6667, 0.3551], ["N", 0.8333, 1.0, 0.3551], ["N", 0.6667, 0.1667, 0.3551], ["N", 0.8333, 0.5, 0.3551], ["N", 0.0, 0.8333, 0.3551], ["N", 1.0, 0.3333, 0.3551], ["H", 0.3333, 1.0, 0.3338], ["H", 0.1667, 0.1667, 0.3338], ["H", 0.3333, 0.5, 0.3338], ["H", 0.5, 0.8333, 0.3338], ["H", 0.6667, 0.6667, 0.3338], ["H", 0.6667, 0.1667, 0.3338], ["H", 0.8333, 0.5, 0.3338], ["H", 0.0, 0.8333, 0.3338], ["H", 1.0, 0.3333, 0.3338], ["Ga", 0.0021, 0.501, 0.9996], ["Ga", 0.1693, 0.8343, 0.0009], ["Ga", 0.0008, 0.9994, 0.0004], ["Ga", 0.1663, 0.3334, 0.0003], ["Ga", 0.338, 0.6704, 0.9994], ["Ga", 0.3365, 0.1681, 0.0006], ["Ga", 0.5019, 0.5012, 0.9993], ["Ga", 0.6691, 0.8353, 0.9997], ["Ga", 0.5046, 0.0016, 0.0006], ["Ga", 0.6691, 0.3345, 0.9993], ["Ga", 0.8344, 0.6667, 0.0006], ["Ga", 0.8365, 0.1683, 0.9981], ["N", 0.1693, 0.6672, 0.013], ["N", 0.3372, 0.0019, 0.0135], ["N", 0.1683, 0.1668, 0.0132], ["N", 0.335, 0.5002, 0.0127], ["N", 0.5044, 0.836, 0.0137], ["N", 0.5029, 0.3355, 0.013], ["N", 0.6678, 0.6677, 0.0129], ["N", 0.8353, 0.0009, 0.0132], ["N", 0.67, 0.1694, 0.013], ["N", 0.8349, 0.5007, 0.0131], ["N", 0.0008, 0.8332, 0.0136], ["N", 0.0017, 0.3349, 0.0134], ["Ga", 0.167, 0.6663, 0.0538], ["Ga", 0.3342, 0.0004, 0.0542], ["Ga", 0.1668, 0.1668, 0.054], ["Ga", 0.3336, 0.5001, 0.0537], ["Ga", 0.5008, 0.8338, 0.0541], ["Ga", 0.5008, 0.334, 0.0539], ["Ga", 0.6667, 0.667, 0.0539], ["Ga", 0.8333, 0.0004, 0.0538], ["Ga", 0.6676, 0.1673, 0.0537], ["Ga", 0.8335, 0.4998, 0.0539], ["Ga", 0.9999, 0.8334, 0.0542], ["Ga", 0.9998, 0.3332, 0.0538], ["N", 0.0, 0.5, 0.0675], ["N", 0.1667, 0.8333, 0.0675], ["N", 0.0, 0.0, 0.0675], ["N", 0.1667, 0.3333, 0.0675], ["N", 0.3333, 0.6667, 0.0675], ["N", 0.3333, 0.1667, 0.0675], ["N", 0.5, 0.5, 0.0675], ["N", 0.6667, 0.8333, 0.0675], ["N", 0.5, 0.0, 0.0675], ["N", 0.6667, 0.3333, 0.0675], ["N", 0.8333, 0.6667, 0.0675], ["N", 0.8333, 0.1667, 0.0675], ["Ga", 0.0, 0.5, 0.1083], ["Ga", 0.1667, 0.8333, 0.1083], ["Ga", 0.0, 0.0, 0.1083], ["Ga", 0.1667, 0.3333, 0.1083], ["Ga", 0.3333, 0.6667, 0.1083], ["Ga", 0.3333, 0.1667, 0.1083], ["Ga", 0.5, 0.5, 0.1083], ["Ga", 0.6667, 0.8333, 0.1083], ["Ga", 0.5, 0.0, 0.1083], ["Ga", 0.6667, 0.3333, 0.1083], ["Ga", 0.8333, 0.6667, 0.1083], ["Ga", 0.8333, 0.1667, 0.1083], ["N", 0.1667, 0.6667, 0.1217], ["N", 0.3333, 1.0, 0.1217], ["N", 0.1667, 0.1667, 0.1217], ["N", 0.3333, 0.5, 0.1217], ["N", 0.5, 0.8333, 0.1217], ["N", 0.5, 0.3333, 0.1217], ["N", 0.6667, 0.6667, 0.1217], ["N", 0.8333, 1.0, 0.1217], ["N", 0.6667, 0.1667, 0.1217], ["N", 0.8333, 0.5, 0.1217], ["N", 0.0, 0.8333, 0.1217], ["N", 1.0, 0.3333, 0.1217], ["Ga", 0.1667, 0.6667, 0.1625], ["Ga", 0.3333, 1.0, 0.1625], ["Ga", 0.1667, 0.1667, 0.1625], ["Ga", 0.3333, 0.5, 0.1625], ["Ga", 0.5, 0.8333, 0.1625], ["Ga", 0.5, 0.3333, 0.1625], ["Ga", 0.6667, 0.6667, 0.1625], ["Ga", 0.8333, 1.0, 0.1625], ["Ga", 0.6667, 0.1667, 0.1625], ["Ga", 0.8333, 0.5, 0.1625], ["Ga", 0.0, 0.8333, 0.1625], ["Ga", 1.0, 0.3333, 0.1625], ["N", 0.0, 0.5, 0.1758], ["N", 0.1667, 0.8333, 0.1758], ["N", 0.0, 0.0, 0.1758], ["N", 0.1667, 0.3333, 0.1758], ["N", 0.3333, 0.6667, 0.1758], ["N", 0.3333, 0.1667, 0.1758], ["N", 0.5, 0.5, 0.1758], ["N", 0.6667, 0.8333, 0.1758], ["N", 0.5, 0.0, 0.1758], ["N", 0.6667, 0.3333, 0.1758], ["N", 0.8333, 0.6667, 0.1758], ["N", 0.8333, 0.1667, 0.1758], ["Ga", 0.0, 0.5, 0.2166], ["Ga", 0.1667, 0.8333, 0.2166], ["Ga", 0.0, 0.0, 0.2166], ["Ga", 0.1667, 0.3333, 0.2166], ["Ga", 0.3333, 0.6667, 0.2166], ["Ga", 0.3333, 0.1667, 0.2166], ["Ga", 0.5, 0.5, 0.2166], ["Ga", 0.6667, 0.8333, 0.2166], ["Ga", 0.5, 0.0, 0.2166], ["Ga", 0.6667, 0.3333, 0.2166], ["Ga", 0.8333, 0.6667, 0.2166], ["Ga", 0.8333, 0.1667, 0.2166], ["N", 0.1667, 0.6667, 0.23], ["N", 0.3333, 1.0, 0.23], ["N", 0.1667, 0.1667, 0.23], ["N", 0.3333, 0.5, 0.23], ["N", 0.5, 0.8333, 0.23], ["N", 0.5, 0.3333, 0.23], ["N", 0.6667, 0.6667, 0.23], ["N", 0.8333, 1.0, 0.23], ["N", 0.6667, 0.1667, 0.23], ["N", 0.8333, 0.5, 0.23], ["N", 0.0, 0.8333, 0.23], ["N", 1.0, 0.3333, 0.23], ["H", 0.3333, 1.0, 0.2512], ["H", 0.1667, 0.1667, 0.2512], ["H", 0.3333, 0.5, 0.2512], ["H", 0.5, 0.8333, 0.2512], ["H", 0.6667, 0.6667, 0.2512], ["H", 0.6667, 0.1667, 0.2512], ["H", 0.8333, 0.5, 0.2512], ["H", 0.0, 0.8333, 0.2512], ["H", 1.0, 0.3333, 0.2512], ["Ca", 0.3278, 0.5076, 0.9358], ["Ca", 0.3084, 0.086, 0.71], ["O", 0.9971, 0.1799, 0.6688], ["O", 0.4832, 0.4894, 0.6241], ["O", 0.3112, 0.46, 0.8549], ["O", 0.1596, 0.1061, 0.7393], ["O", 0.9323, 0.411, 0.8011], ["O", 0.2557, 0.6399, 0.7781], ["Sc", 0.4982, 0.833, 0.9356], ["N", 0.9365, 0.7077, 0.7999], ["Sc", 0.5048, 0.3377, 0.9358], ["Sc", 0.6725, 0.165, 0.9366], ["O", 0.2788, 0.9113, 0.7998], ["O", 0.1398, 0.4498, 0.9063], ["O", 0.0243, 0.2606, 0.7291], ["O", 0.9688, 0.824, 0.8597], ["O", 0.062, 0.9875, 0.8144], ["O", 0.3665, 0.685, 0.9622], ["O", 0.3208, 0.1635, 0.624], ["Sc", 0.1683, 0.3209, 0.8812], ["O", 0.7798, 0.9308, 0.8053], ["Ca", 0.112, 0.9331, 0.7707], ["O", 0.8518, 0.838, 0.9132], ["O", 0.6913, 0.7057, 0.8565], ["O", 0.1679, 0.301, 0.7935], ["O", 0.1568, 0.9973, 0.6718], ["Sc", 0.8261, 0.4987, 0.6522], ["O", 0.6772, 0.8345, 0.9604], ["O", 0.3556, 0.4481, 0.7353], ["Sc", 0.6177, 0.8352, 0.7063], ["Sc", 0.9992, 0.3421, 0.9384], ["O", 0.8377, 0.663, 0.6251], ["O", 0.9883, 0.4959, 0.6227], ["N", 0.6543, 0.9642, 0.6737], ["O", 0.6779, 0.0022, 0.9148], ["O", 0.6754, 0.5145, 0.9146], ["Ca", 0.033, 0.5866, 0.7681], ["O", 0.9734, 0.6682, 0.9112], ["Sc", 0.9914, 0.327, 0.6415], ["Sc", 0.8125, 0.6459, 0.8811], ["O", 0.4692, 0.7821, 0.856], ["O", 0.0136, 0.1408, 0.9111], ["O", 0.1542, 0.4926, 0.6667], ["O", 0.1706, 0.8523, 0.963], ["Sc", 0.1596, 0.6635, 0.6431], ["O", 0.1163, 0.5525, 0.7253], ["O", 0.3298, 0.6577, 0.6236], ["Ca", 0.8396, 0.3058, 0.8698], ["O", 0.6412, 0.4775, 0.6745], ["O", 0.8323, 0.3331, 0.9159], ["N", 0.3325, 0.3363, 0.6726], ["Sc", 0.4877, 0.6283, 0.8681], ["O", 0.3399, 0.1739, 0.9615], ["Sc", 0.3296, 0.9962, 0.6462], ["Sc", 0.3076, 0.5999, 0.7419], ["O", 0.3528, 0.8528, 0.9162], ["Sc", 0.3698, 0.8729, 0.7674], ["Ca", 0.4621, 0.9507, 0.8306], ["Ca", 0.6639, 0.6679, 0.649], ["O", 0.0035, 0.9963, 0.9612], ["O", 0.002, 0.668, 0.6678], ["Ca", 0.3607, 0.135, 0.8803], ["O", 0.8476, 0.8536, 0.6711], ["O", 0.0135, 0.2598, 0.8486], ["O", 0.4617, 0.1559, 0.6721], ["Sc", 0.1789, 0.2789, 0.7523], ["Sc", 0.9108, 0.5467, 0.8248], ["O", 0.5071, 0.0022, 0.9615], ["Sc", 0.0078, 0.8213, 0.9399], ["Sc", 0.4901, 0.3219, 0.6478], ["O", 0.8367, 0.6668, 0.9612], ["O", 0.1051, 0.6451, 0.8404], ["Sc", 0.0306, 0.983, 0.8873], ["O", 0.4863, 0.6376, 0.6803], ["O", 0.8304, 0.1626, 0.6233], ["Sc", 0.8418, 0.5015, 0.9363], ["Ca", 0.1607, 0.75, 0.7029], ["O", 0.5134, 0.5034, 0.9603], ["Sc", 0.1115, 0.1758, 0.826], ["Ca", 0.6838, 0.9376, 0.8699], ["Sc", 0.6683, 0.6703, 0.9371], ["O", 0.2866, 0.935, 0.8593], ["O", 0.3112, 0.8183, 0.667], ["Ca", 0.6595, 0.1638, 0.6574], ["O", 0.3255, 0.3121, 0.9133], ["N", 0.4898, 0.9982, 0.6252], ["Ca", 0.1933, 0.7147, 0.8856], ["O", 0.4974, 0.1681, 0.9173], ["O", 0.8001, 0.4868, 0.8598], ["Sc", 0.8189, 0.9959, 0.6488], ["N", 0.2494, 0.8913, 0.739], ["O", 0.1586, 0.3241, 0.9612], ["N", 0.766, 0.9049, 0.7351], ["O", 0.6689, 0.346, 0.6259], ["Sc", 0.3387, 0.9901, 0.9395], ["O", 0.6816, 0.1131, 0.847], ["O", 0.66, 0.8378, 0.6233], ["Sc", 0.1737, 0.1682, 0.9402], ["Sc", 0.1616, 0.1659, 0.6502], ["Sc", 0.026, 0.3833, 0.7], ["Ca", 0.962, 0.0395, 0.7102], ["Sc", 0.9936, 0.8357, 0.6493], ["O", 0.6675, 0.3373, 0.9602], ["Sc", 0.4935, 0.8432, 0.6461], ["O", 0.9999, 0.001, 0.6244], ["O", 0.1659, 0.3305, 0.6234], ["Sc", 0.1391, 0.8484, 0.8306], ["Sc", 0.8385, 0.0053, 0.9379], ["Sc", 0.3242, 0.4918, 0.6484], ["Sc", 0.6615, 0.8804, 0.7695], ["Ca", 0.7928, 0.1586, 0.8065], ["O", 0.1691, 0.9958, 0.9156], ["O", 0.1749, 0.1457, 0.8642], ["N", 0.8379, 0.1657, 0.9593], ["O", 0.8682, 0.356, 0.6728], ["Ca", 0.1745, 0.4914, 0.8194], ["O", 0.4775, 0.7835, 0.7407], ["O", 0.5754, 0.9949, 0.7837], ["O", 0.5191, 0.6787, 0.9113], ["Sc", 0.8592, 0.8172, 0.8217], ["O", 0.1561, 0.8312, 0.6229], ["O", 0.9896, 0.4911, 0.9611], ["Sc", 0.472, 0.4699, 0.6991]]}, "definitions": "The barrier for holes is the channel's valence edge less the insulator's, and that for electrons is the insulator's conduction edge less the channel's. By our own rule, the glass's valence edge passes over one filled level for every 20 anions, which in oxides usually puts it 0.2 to 0.7 eV under the highest, and with nitrogen can put it further. Its conduction edge passes over up to as many empty levels that are spread over fewer than ten atoms.", "run_times": ["r²SCAN and HSE06 on the channel's crystal (4 atoms): 11 s on 16 vCPUs (Intel Xeon).", "melt, quench and vibrations of the glass with PET-MAD, 6 runs (105 atoms): 922 to 1,402 s each on 4 vCPUs (AMD EPYC, Intel Xeon).", "r²SCAN relaxation of the glass in the DFT code, 6 runs (105 atoms): 171 to 815 s each on 16 vCPUs (AMD EPYC, Intel Xeon).", "levels of the glass in the DFT code, once with HSE06 and twice with dielectric-dependent PBE0, 6 runs (105 atoms): 298 to 610 s each on 16 vCPUs (AMD EPYC, Intel Xeon).", "melt and quench of the insulator on the channel with PET-MAD, 10 runs (291 atoms): 600 to 1,014 s each on 16 vCPUs (AMD EPYC, Intel Xeon).", "r²SCAN relaxation of the stack in the DFT code, 10 runs (381 atoms): 415 to 876 s each on 16 vCPUs (AMD EPYC, Intel Xeon)."]}